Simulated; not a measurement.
{"formula": "Mg3Zn4Ga4", "space_group": "Immm", "property": "relaxed structure and formation energy", "method": {"name": "r²SCAN", "program": "dft", "known_error": "On alloys and other crystals with few anions or none in our tests, it missed measured formation enthalpies by 0.05 eV per atom and volumes by 1.5% on average. Its competing phases and elements may have used any of our builds. Put on one zero, their energies agreed within 0.13 meV per atom in nine of ten, but about one magnetic run in fifty ended in another state."}, "notes": ["A learned potential took the relaxation's first steps, and DFT finished it. No distortion of lower symmetry was looked for, except any that an order of spins or orbitals brings, so the crystal may be unstable against one.", "The hull is built from a list of measured and predicted phases of these elements, in the same method. Most of those were relaxed by a learned potential and then loosely by DFT, which in a few left the potential's cell as it was.", "The states at the Fermi level are averaged over about 0.1 eV.", "A label such as Mg1 counts that element's sites, in the structure's order.", "The formation energy is relative to hcp Mg, hcp Zn and α-Ga.", "Our list of phases has no other structure of this formula, so none was compared."], "values": {"formation_energy_eV_per_atom": -0.081, "energy_above_hull_meV_per_atom": 54, "cohesive_energy_eV_per_atom": 2.11, "band_gap_eV": 0.0, "states_at_fermi_level_per_eV_per_atom": 0.25, "unenhanced_sommerfeld_coefficient_mJ_per_K2_per_mol_of_atoms": 0.6, "density_g_per_cm3": 5.35, "volume_Å3_per_atom": 17.32, "magnetic_order": "none", "dimensions_of_bonding": 3, "is_polar": false, "nearest_neighbours_Å": {"Zn–Ga": 2.45, "Mg–Ga": 2.97, "Mg–Zn": 2.98}, "neighbours": {"Mg1": "4 Zn at 2.98 Å, 8 Ga at 2.99 Å and 2 Mg at 3.36 Å", "Mg2": "6 Ga (4 at 2.97 and 2 at 2.98 Å), 6 Zn (4 at 2.99 and 2 at 3.13 Å) and 2 Mg at 3.36 Å", "Zn1": "4 Ga (2 at 2.57 and 2 at 2.63 Å), 4 Zn at 2.78 Å and 2 Mg at 3.13 Å", "Zn2": "3 Ga at 2.45 Å and 6 Mg (2 at 2.98 and 4 at 2.99 Å)", "Ga1": "2 Zn at 2.45 Å, 1 Ga at 2.50 Å and 6 Mg (2 at 2.98 and 4 at 2.99 Å)", "Ga2": "5 Zn (1 at 2.45, 2 at 2.57 and 2 at 2.63 Å) and 4 Mg at 2.97 Å"}, "lowest_mixture_of_other_formulas": [{"formula": "Mg2Ga5", "space_group": "I4/mmm", "share_of_atoms": 0.509, "formation_energy_eV_per_atom": -0.137, "structure_is_from": "the Materials Project"}, {"formula": "MgZn2", "space_group": "P6_3/mmc", "share_of_atoms": 0.288, "formation_energy_eV_per_atom": -0.165, "structure_is_from": "the Materials Project"}, {"formula": "Mg2Zn11", "space_group": "Pm-3", "share_of_atoms": 0.203, "formation_energy_eV_per_atom": -0.084, "structure_is_from": "the Materials Project"}], "energy_above_that_mixture_meV_per_atom": 54}, "structure": {"cell": {"a": 3.364, "b": 4.264, "c": 26.56}, "sites": [["Mg", "2a", 0, 0, 0], ["Mg", "4j", 0.5, 0, 0.3605], ["Zn", "4i", 0, 0, 0.2611], ["Zn", "4j", 0.5, 0, 0.0927], ["Ga", "4i", 0, 0, 0.4529], ["Ga", "4j", 0.5, 0, 0.185]], "relaxed_in": "r²SCAN", "before_relaxation": {"source": "a calculated one from the Alexandria database", "space_group": "Immm", "cell": {"a": 3.239, "b": 4.514, "c": 26.881}, "sites": [["Mg", "2a", 0, 0, 0], ["Mg", "4j", 0.5, 0, 0.3601], ["Zn", "4i", 0, 0, 0.2647], ["Zn", "4j", 0.5, 0, 0.0911], ["Ga", "4i", 0, 0, 0.4522], ["Ga", "4j", 0.5, 0, 0.1848]]}}, "notes_on_the_results": {"notes": ["No lower state came from starting with parallel spins."]}, "run_times": {"relaxation_and_ground_state": ["The learned potential PET-MAD, first guess at the structure, which DFT may not use (11 atoms): 12 s on 4 vCPUs (AMD EPYC).", "r²SCAN single point, 5 runs (11 atoms): from 14 s (49 k-points, spin-polarised) to 27 s (480 k-points) on 4 vCPUs (AMD EPYC), summing to 99 s.", "r²SCAN relaxation, 2 runs (11 atoms): 18 s (240 k-points, 12 steps) and 21 s (480 k-points, 5 steps) on 16 vCPUs (AMD EPYC).", "r²SCAN single point with band energies (11 atoms, 288 k-points, bands at 206 k-points): 15 s on 16 vCPUs (AMD EPYC).", "Together these used 22 vCPU-minutes."]}}